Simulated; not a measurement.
{"formula": "MgGeAs2", "space_group": "I-42d", "property": "self-trapping of a carrier as a small polaron", "of": {"carrier": "hole"}, "method": {"name": "r²SCAN supercell at one k-point, searched from several distortions in PBEsol, with the carrier's self-interaction avoided by taking its energy from an orbital of the distorted, neutral cell and its forces from a run with a twentieth of it", "program": "VASP 6.6.1, with our DFT code for the permittivities", "known_error": "In 34 cases in oxides and halides, of which only three were free holes, it agreed with measurement on whether a carrier traps itself."}, "notes": ["A starting distortion around a single atom was calculated for As, and for no other element.", "The remaining notes are on the crystal's structure and ground state.", "The gap in r²SCAN is typically 20 to 30% too narrow, by our tests."], "structure": {"cell": {"a": 5.962, "c": 11.097}, "sites": [["Mg", "4a", 0, 0, 0], ["Ge", "4b", 0, 0, 0.5], ["As", "8d", 0.2752, 0.25, 0.125]], "relaxed_in": "r²SCAN", "starting_structure": "a calculated one from the Materials Project"}, "values": {"trapping_energy_eV": 0.0}, "ground_state": {"method": "r²SCAN", "program": "our DFT code", "energy_above_hull_meV_per_atom": 8, "magnetic_order": "none"}, "notes_on_the_results": {"notes": ["The supercell has 48 atoms, and its images lie 10.9 Å apart. In that cell, at one mean-value k-point, away from Γ, VASP relaxed one starting distortion with PBEsol, in which it never bound the hole, and then that one with r²SCAN. In r²SCAN, at that k-point, the undistorted cell's highest filled orbital is 83% on As and 12% on Ge, counting only what lies within spheres about the atoms.", "No self-trapped hole was found. From the likeliest starting structure it spread too far to count as localised in both functionals, even when the forces that it exerts on the atoms were artificially increased. So the trapping energy is given as 0. A large polaron, wider than the cell, isn't ruled out."]}, "run_times": {"this_property": ["Our DFT code, r²SCAN single point (8 atoms, 75 k-points): 8 s on 4 vCPUs (AMD EPYC).", "Our DFT code, r²SCAN DFPT Γ-point phonons, permittivity and Born charges with their ground state (8 atoms, 147 k-points, 8×8×8 k-mesh for the density and further k-points of its own for the field's response): 7.6 min on 4 vCPUs (Intel Xeon Platinum 8259CL).", "pydefect, finite-size charge corrections: 2 s on 4 vCPUs (Intel Xeon)."]}}